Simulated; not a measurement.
{"formula": "Bi6TaO12", "space_group": "R-3", "property": "optical response and colour of a metal", "method": {"name": "r²SCAN", "program": "dft", "known_error": "In our tests on 21 metals, its reflectance near 633 nm missed the measured one by 4 percentage points in the median, but by 19 to 28 in copper, TiN and AuAl₂, and in an earlier test by 38 in VN."}, "notes": ["The spectrum is that of independent particles, without local fields or spin–orbit coupling. The free electrons' damping isn't calculated, but taken as 0.1 eV. The transitions between bands are smeared by 0.1 eV, and their lifetimes, which would smooth peaks and dips, are left out.", "A reflectance is a flat surface's at normal incidence, and the colour is that of its mirror reflection in daylight. They and ε are means over polarisations. The film is free-standing and has that mean ε, and the sunlight is AM1.5G. The sphere is far smaller than the wavelength, and a value for a range is a mean over photon energy.", "The lowest plasmon is taken as the first energy at which ε₁ rises through zero with an ε₂ under 2, or under 5 if that zero is sharp."], "values": {"unscreened_plasma_energy_of_free_electrons_eV": 1.47, "least_unscreened_plasma_energy_over_polarisations_eV": 0.94, "polarisation_of_plasmon_and_onset": "across c", "lowest_plasmon_eV": null, "interband_onset_eV": null, "reflectance_percent": {"450 nm": 18, "550 nm": 17, "633 nm": 15, "650 nm": 14}, "permittivity_at_633_nm": {"ε1": 4.9, "ε2": 0.51}, "interband_ε2": {"0.5 eV": 4.5, "0.75 eV": 1.9, "1 eV": 1.6, "1.25 eV": 1.7, "1.5 eV": 1.3, "2 eV": 0.47, "3 eV": 0.2, "5 eV": 8.7}, "colour_CIELAB": {"L*": 47, "a*": -2, "b*": -3, "C*": 4}, "sunlight_absorbed_by_an_opaque_piece_percent": 82, "daylight_through_a_10_nm_film_percent": 88, "width_of_hyperbolic_range_eV": 0.15, "absorption_of_a_small_sphere_in_water_um2_per_um3": {"400 to 700 nm": 1.6, "700 to 1350 nm": 4.1}, "mean_interband_ε2_from_800_to_2500_nm": 1.9}, "structure": {"cell": {"a": 10.335, "c": 9.455}, "sites": [["Bi", "18f", 0.0464, 0.2412, 0.6627], ["Ta", "3a", 0, 0, 0], ["O", "18f", 0.0415, 0.1767, 0.8825], ["O", "18f", 0.0389, 0.2018, 0.3845]], "relaxed_in": "r²SCAN", "starting_structure": "a calculated one from the Alexandria database"}, "ground_state": {"method": "r²SCAN", "program": "dft", "energy_above_hull_meV_per_atom": 48, "magnetic_order": "none"}, "notes_on_the_results": {"notes": ["The DFT code found the electrons' ground state again for the spectrum, with its own PAW datasets, at the structure that an earlier build had relaxed. The spectrum's ε₁ includes, at each photon energy, the part from the empty bands above those that are summed, and from the atoms' cores where their datasets allow that.", "The free electrons' plasma energy is 1.47 eV (1.7 across c and 0.9 along c). The plasmon is given for light polarised across c, where the crystal conducts best. That polarisation's ε₁ first rises through zero at 0.84 eV, but with an ε₂ of 2.2 that is too damped to count as a plasmon. With such a loss a zero counts only if its width is under a fifth of its energy, and this one's width is 0.25 eV, which depends on the assumed damping. That polarisation has no plasmon up to 24 eV.", "Up to 8 eV, the mean ε₂ of the transitions between bands has local peaks of 0.68 at 2.5 eV and 9.3 at 5.2 eV. For light polarised across c, the ε₂ of the transitions between bands is already over 1 at 0.3 eV, the lowest energy that is looked at, so no onset is given. But it falls under 1 higher up. Counting only energies below 5 eV, it stays there longest from 1.40 eV, and that stretch ends at 3.61 eV.", "Between 0.5 and 5 eV, a small sphere of it in water absorbs with its most prominent peak at 0.72 eV, where its cross-section for each volume is 16 μm² per μm³ and ε is −2.6 + 3.1i for the polarisation that absorbs most. By 5 eV that cross-section has risen further, to 24. The sphere's plasmon needs ε₁ near −3.5 and a small ε₂.", "From 0.52 eV to 0.67 eV the crystal is hyperbolic: ε₁ is negative for one polarisation and positive for another, and in both larger in size than ε₂. The loss matters least at 0.57 eV, where ε is −7.2 + 5.7i across c and 3.4 + 2.6i along c. Its lower end is set by the positive ε₁, and just beyond it ε is 2.9 + 3.0i along c. Its upper end is set by the negative ε₁, and just beyond it ε is −3.6 + 3.7i across c.", "The remaining notes are on the crystal's structure and ground state.", "The ground state's Fermi level lies about 0.2 eV below a gap of about 3.3 eV, with 1 hole between them for every 19 atoms."]}, "run_times": {"this_property": ["r²SCAN single point with independent-particle optics (19 atoms, 250 k-points, 93 empty bands, k·p interpolation between the k-points): 71 s on 16 vCPUs (Intel Xeon)."]}}